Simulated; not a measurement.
{"formula": "Hf2Ru5AlB2", "space_group": "P4/mbm", "property": "relaxed structure and formation energy", "method": {"name": "r²SCAN", "program": "dft", "known_error": "On alloys and other crystals with few anions or none in our tests, it missed measured formation enthalpies by 0.05 eV per atom and volumes by 1.5% on average. Its competing phases and elements may have used any of our builds. Put on one zero, their energies agreed within 0.13 meV per atom in nine of ten, but about one magnetic run in fifty ended in another state."}, "notes": ["A learned potential took the relaxation's first steps, and DFT finished it. No distortion of lower symmetry was looked for, except any that an order of spins or orbitals brings, so the crystal may be unstable against one.", "The values with spin–orbit coupling rest on a further run, with no atom moved. All the others leave it out.", "The hull is built from a list of measured and predicted phases of these elements, in the same method. Most of those were relaxed by a learned potential and then loosely by DFT, which in a few left the potential's cell as it was.", "In our tests the cohesive energies of 22 transition metals missed by 0.4 eV per atom on average, and a compound carries its elements' errors in proportion.", "The states at the Fermi level are averaged over about 0.1 eV.", "A label such as Ru1 counts that element's sites, in the structure's order.", "Our list of phases has no other structure of this formula, so none was compared."], "structure": {"cell": {"a": 9.288, "c": 3.053}, "sites": [["Hf", "4g", 0.1756, 0.6756, 0], ["Ru", "2c", 0, 0.5, 0.5], ["Ru", "8j", 0.0704, 0.2151, 0.5], ["Al", "2a", 0, 0, 0], ["B", "4g", 0.3754, 0.8754, 0]], "relaxed_in": "r²SCAN", "before_relaxation": {"source": "a calculated one from the Alexandria database", "space_group": "P4/mbm", "cell": {"a": 9.346, "c": 3.073}, "sites": [["Hf", "4g", 0.1757, 0.6757, 0], ["Ru", "2c", 0, 0.5, 0.5], ["Ru", "8j", 0.0702, 0.2151, 0.5], ["Al", "2a", 0, 0, 0], ["B", "4g", 0.375, 0.875, 0]]}}, "values": {"formation_energy_eV_per_atom": -0.752, "energy_above_hull_meV_per_atom": 0, "cohesive_energy_eV_per_atom": 6.77, "band_gap_eV": 0.0, "states_at_fermi_level_per_eV_per_atom": 0.55, "unenhanced_sommerfeld_coefficient_mJ_per_K2_per_mol_of_atoms": 1.3, "density_g_per_cm3": 11.49, "volume_Å3_per_atom": 13.17, "magnetic_order": "none", "formation_energy_with_spin_orbit_eV_per_atom": -0.753, "band_gap_with_spin_orbit_eV": 0.0, "states_at_fermi_level_with_spin_orbit_per_eV_per_atom": 0.55, "dimensions_of_bonding": 3, "is_polar": false, "nearest_neighbours_Å": {"Ru–B": 2.19, "Ru–Al": 2.6, "Hf–B": 2.62}, "neighbours": {"Hf": "3 B (1 at 2.62 and 2 at 2.83 Å), 10 Ru (2 at 2.77, 4 at 2.83 and 4 at 2.93 Å) and 2 Hf at 3.05 Å", "Ru1": "4 B at 2.24 Å, 6 Ru (4 at 2.73 and 2 at 3.05 Å) and 4 Hf at 2.77 Å", "Ru2": "2 B at 2.19 Å (88° apart), 2 Al at 2.60 Å, 6 Ru at 2.73 to 3.05 Å and 4 Hf (2 at 2.83 and 2 at 2.93 Å)", "Al": "8 Ru at 2.60 Å [cube]", "B": "6 Ru (4 at 2.19 and 2 at 2.24 Å) and 3 Hf (1 at 2.62 and 2 at 2.83 Å)"}, "shortest_distances_of_other_pairs_Å": {"Al–Al": 3.05, "Hf–Al": 3.43}, "lowest_mixture_of_other_formulas": [{"formula": "Hf3Ru5B2", "space_group": "P4/mbm", "share_of_atoms": 0.667, "formation_energy_eV_per_atom": -0.73, "structure_is_by_analogy": true}, {"formula": "Ru4Al3B2", "space_group": "P4/mmm", "share_of_atoms": 0.3, "formation_energy_eV_per_atom": -0.642, "structure_is_from": "the Materials Project"}, {"formula": "Ru", "share_of_atoms": 0.033}], "energy_above_that_mixture_meV_per_atom": -72}, "notes_on_the_results": {"notes": ["The formation energy is relative to hcp Hf, hcp Ru, fcc Al and α-rhombohedral B.", "The relaxed crystal is itself among the listed phases, one from Alexandria.", "No lower state came from starting with parallel or opposed spins."]}, "run_times": {"relaxation_and_ground_state": ["The learned potential PET-MAD, first guess at the structure, which DFT may not use (20 atoms): 10 s on 4 vCPUs (Intel Xeon).", "r²SCAN single point, 7 runs (20 atoms): from 28 s (144 k-points, light settings) to 76 s (126 k-points, spin-polarised, light settings) on 4 vCPUs (Intel Xeon), summing to 5.8 min.", "r²SCAN single point, 6 runs: from 13 s (20 atoms, 126 k-points, spin-polarised, light settings) to 52 s (40 atoms, 72 k-points, spin-polarised, light settings) on 16 vCPUs, summing to 2.6 min.", "r²SCAN relaxation, 2 runs (20 atoms): 7 s (144 k-points, 5 steps) and 14 s (324 k-points, 4 steps) on 16 vCPUs (AMD EPYC).", "r²SCAN single point with band energies (20 atoms, 162 k-points, bands at 114 k-points): 15 s on 16 vCPUs (AMD EPYC).", "r²SCAN single point with density of states (20 atoms, 108 k-points, 864-point k-mesh for the density of states): 8 s on 16 vCPUs (AMD EPYC).", "r²SCAN+SOC single point with density of states (20 atoms, 108 k-points, 864-point k-mesh for the density of states): 32 s on 16 vCPUs (AMD EPYC).", "Together these used 87 vCPU-minutes."]}}